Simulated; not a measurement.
{"formula": "CaS", "space_group": "Fm-3m", "property": "relaxed structure and ground state", "method": {"name": "BEEF-vdW", "program": "VASP 6.6.1", "in_general": "The crystal is relaxed with density functional theory in VASP, a plane-wave PAW code, using BEEF-vdW, a nonlocal van der Waals functional that was trained on molecules, solids and surfaces, with spin. DFT starts from a learned potential's guess (PET-MAD or PET-OMat) where that lies near the starting structure, and from the starting structure too where the guess goes far. A few collinear magnetic orders are tried wherever a moment survives, and the relaxation keeps the starting symmetry unless such an order lowers it. All this is at 0 K, for perfectly ordered crystals, without zero-point energy, spin–orbit coupling or a Hubbard U. VASP gives the energies, forces and stresses, and our own optimiser moves the atoms and the cell, with the stress corrected for the finite cutoff."}, "values": {"volume_Å3_per_atom": 23.65, "density_g_per_cm3": 2.53, "formation_energy_eV_per_atom": -2.251, "band_gap_eV": 2.63, "least_direct_gap_eV": 3.39, "magnetic_order": "none"}, "structure": {"cell": {"a": 5.741}, "sites": [["Ca", "4a", 0, 0, 0], ["S", "4b", 0.5, 0.5, 0.5]], "relaxed_in": "BEEF-vdW", "starting_structure": "a measured one from the Crystallography Open Database", "before_relaxation": {"space_group": "Fm-3m", "cell": {"a": 5.69}, "sites": [["Ca", "4a", 0, 0, 0], ["S", "4b", 0.5, 0.5, 0.5]]}}, "measured": ["Measured at an unlisted temperature: a = 5.690 Å (Wyckoff, Crystal Structures, volume 1, 1963; COD 9008606). The relaxed volume is 2.7% larger."], "notes_on_the_results": {"notes": ["Relaxed CaS: space group Fm-3m, 2 atoms in the primitive cell, 23.65 Å³ per atom, 2.53 g/cm³", "Neighbours: Ca has 6 S at 2.87 Å [CaS₆ octahedron]. S has 6 Ca at 2.87 Å.", "Formation energy: −2.251 eV per atom, from fcc Ca (space group Fm-3m) and orthorhombic S₈ (space group Fddd).", "Magnetism: no moments survive from a start with parallel spins.", "Band gap (BEEF-vdW): 2.63 eV, indirect, from Γ to X. The least direct gap is 3.39 eV, at X."]}, "run_times": {"this_calculation": ["VASP, BEEF-vdW single point, 2 runs (2 atoms): 8 s (5×5×5 k-mesh, spin-polarised, light settings) and 10 s (432 k-points) on 16 vCPUs (Intel Xeon).", "The learned potential PET-OMat, finite-difference Hessian to precondition DFT's relaxation (2 atoms): 8 s on 4 vCPUs (AMD EPYC).", "VASP, BEEF-vdW relaxation (2 atoms, 5×5×5 k-mesh, 3 steps): 16 s on 16 vCPUs (Intel Xeon).", "VASP, BEEF-vdW single point with band energies (2 atoms, 6×6×6 k-mesh, bands at 56 k-points): 25 s on 16 vCPUs (AMD EPYC).", "Together these used 16 vCPU-minutes."]}}